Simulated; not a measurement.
{"material": "amorphous Ta₀.₈Hf₀.₂O₂.₄ on 4H-SiC", "family": "amorphous insulators on GaN and silicon carbide", "design": {"channel": "4H-SiC", "host": "Ta", "guest": "Hf", "share": 0.2, "nitrogen": 0}, "what": "band alignment of amorphous Ta₀.₈Hf₀.₂O₂.₄ on 4H-SiC(0001)", "method": "The line-up is the mean of 10 stacks in r²SCAN, and the insulator's edges are the median of 6 vibrating cells in dielectric-dependent PBE0. All were quenched with the learned potential PET-MAD. The channel's edges are HSE06's, with spin–orbit coupling. The code is our DFT code, but for the channel's lattice and spin–orbit shift and the permittivity, which are VASP's. The interfaces are abrupt, with no interlayer. A stack has a gap if r²SCAN gives it over 0.3 eV at its one k-point. The others are averaged in, and the barriers are unsound if they are the majority. The optical permittivity is from r²SCAN in VASP.", "check_against_measurements": {"summary": "Barriers for holes were compared with 18 photoemission values from three groups, mostly of simple oxides on GaN. A change of insulator within one group's values was 0.63 eV off, against 1.03 eV for predicting no change, but among the metal oxides alone it was hardly better than predicting no change. Barriers for electrons failed the same check (1.6 eV off, no better than no change), and oxynitrides, the interface's own dipole and the other properties are unchecked.", "properties": {"barrier for holes": {"bar": "missed, with an error in a change of 0.63 eV, where 0.5 was allowed and predicting no change gives 1.03", "least_change_taken_as_resolved": "0.65 eV"}}, "failed": {"barrier for electrons": "an error in a change of 1.63 eV, against a bar of 0.50 and 1.60 for predicting no change"}}, "known_limit": "Against 12 measured cases on GaN and SiC, ten of this method's conduction edges were within about 0.8 eV, as often high as low. MgO's was about 3 eV too low, and that of an oxide of Al and Ti 1.5 eV too high. So a change in the barrier for electrons between insulators was no better than predicting none.", "caveats": ["By our own rule, a cell is partly crystallised if its cations' strongest Bragg peak is over half a perfect crystal's. Glassy ones have 0.15 to 0.4 of it, and some lie between.", "The hybrid's gaps of these glasses can miss those of real films by about 2 eV either way. Silica's is 9.9 eV against a measured 8.9 (Afanas'ev and Stesmans, 2000), and MgO's barriers on GaN are 2.3 eV for holes and 0.1 for electrons, against a measured 1.2 and 2.8 (Supardan and colleagues, 2019)."], "percent_of_stacks_with_a_gap": 100.0, "channel_gap_ev": 3.137, "values": {"electron_barrier_ev": 0.452, "hole_barrier_ev": 2.167, "insulator_gap_ev": 5.756, "density_g_cm3": 7.209, "optical_permittivity": 3.856}, "standard_errors_of_sampling": {"electron_barrier_ev": 0.118, "hole_barrier_ev": 0.091, "insulator_gap_ev": 0.119, "density_g_cm3": 0.135, "optical_permittivity": 0.07}, "partly_crystallised_but_counted_with_the_rest": {"stacks": "0 of 10", "cells_of_the_glass": "0 of 6"}, "definitions": "The barrier for holes is the channel's valence edge less the insulator's, and that for electrons is the insulator's conduction edge less the channel's. By our own rule, the glass's valence edge passes over one filled level for every 20 anions, which in oxides usually puts it 0.2 to 0.7 eV under the highest, and with nitrogen can put it further. Its conduction edge passes over up to as many empty levels that are spread over fewer than ten atoms.", "run_times": ["r²SCAN and HSE06 on the channel's crystal in our DFT code (8 atoms): 8 s on 16 vCPUs (Intel Xeon).", "melt, quench and vibrations of the glass with PET-MAD, 6 runs (102 atoms): 1,448 to 2,273 s each on 4 vCPUs (AMD EPYC).", "r²SCAN relaxation of the glass in our DFT code, 6 runs (102 atoms): 154 to 651 s each on 16 vCPUs (AMD EPYC, Intel Xeon).", "levels of the glass in our DFT code, once with HSE06 and twice with dielectric-dependent PBE0, 6 runs (102 atoms): 283 to 591 s each on 16 vCPUs (AMD EPYC, Intel Xeon).", "melt and quench of the insulator on the channel with PET-MAD, 10 runs (265 atoms): 803 to 2,076 s each on 16 vCPUs (AMD EPYC, Intel Xeon).", "r²SCAN relaxation of the stack in our DFT code, 10 runs (361 atoms): 167 to 781 s each on 16 vCPUs (AMD EPYC, Intel Xeon)."]}